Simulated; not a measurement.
{"formula": "Nb10Ge7", "space_group": "P-31m", "property": "plasma frequency and Fermi velocity", "method": {"name": "r²SCAN", "program": "The DFT code and BoltzTraP2 26.3.1", "known_error": "In our tests on 28 metals, its plasma frequencies missed the measured ones by 13% in the median and were mostly too high, most of all in the magnets Fe and FeSn, at 1.7 and 2.6 times the measured."}, "notes": ["BoltzTraP2 interpolated the bands from 1688 irreducible k-points. The sums over the Fermi surface are at 300 K, without spin–orbit coupling. The plasma frequency is Drude's, unscreened. All electrons are taken to have one mean free path λ, which isn't calculated. Correlations that make electrons heavier are left out."], "structure": {"cell": {"a": 7.807, "c": 5.39}, "sites": [["Nb", "2c", "1/3", "2/3", 0], ["Nb", "2d", "1/3", "2/3", 0.5], ["Nb", "6k", 0.2628, 0, 0.2716], ["Ge", "1a", 0, 0, 0], ["Ge", "6k", 0.391, 0, 0.7536]], "relaxed_in": "r²SCAN", "starting_structure": "a calculated one from the Materials Project"}, "values": {"plasma_frequency_eV": 2.72, "rms_fermi_velocity_1e5_m_per_s": 2.88, "resistivity_times_mean_free_path_1e-16_ohm_m2": 21.1, "lowest_plasma_frequency_eV": 2.63, "highest_plasma_frequency_eV": 2.77, "resistivity_times_mean_free_path_along_best_axis_1e-16_ohm_m2": 20.1, "resistivity_times_mean_free_path_along_worst_axis_1e-16_ohm_m2": 23.4}, "ground_state": {"method": "r²SCAN", "program": "dft", "energy_above_hull_meV_per_atom": 8, "magnetic_order": "none"}, "notes_on_the_results": {"notes": ["The plasma frequency is 2.77 eV in the ab plane and 2.63 along c, with a root mean square of 2.72. On their own k-mesh, these sums have 0.57 states per eV and atom at the Fermi level.", "The resistivity times λ is 20.1 × 10⁻¹⁶ Ω m² in the ab plane and 23.4 along c, with a harmonic mean of 21.1."]}, "run_times": {"this_property": ["r²SCAN single point with band energies, 2 runs (17 atoms, 200 k-points): 26 s (bands at 44 k-points) and 38 s (bands at 95 k-points) on 4 vCPUs (Intel Xeon 6975P-C).", "r²SCAN single point with band energies, 5 runs (17 atoms, 200 k-points): from 25 s (bands at 320 k-points) to 70 s (bands at 844 k-points) on 16 vCPUs (AMD EPYC), summing to 3.4 min.", "r²SCAN single point with band energies, 3 runs (17 atoms, 200 k-points): from 3 s (bands at 256 k-points) to 4 s (bands at 320 k-points) on one H100 GPU, summing to 10 s.", "BoltzTraP2, band interpolation and Boltzmann transport, 5 runs (17 atoms, 8 bands): from 2 s (44 irreducible k-points) to 16 s (1,688 irreducible k-points) on 4 vCPUs (AMD EPYC), summing to 28 s.", "Together these used 61 vCPU-minutes and 10 s of an H100."]}}